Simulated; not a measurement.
{"formula": "Zn3BeS4", "space_group": "I-42m", "property": "point defect", "of": {"defect": "Li on Be's site"}, "method": {"name": "r²SCAN supercell at one k-point, searched from several starting structures in PBEsol, corrected for its size, and set against HSE06's band edges", "program": "VASP 6.6.1, with our DFT code for the band edges and the permittivity, and pydefect 0.10.1 for the correction", "known_error": "Twenty-four acceptors' levels were 0.26 eV from measured ones on average, and mostly too deep, and localised holes were up to 0.8 eV too deep; formation energies were 0.5 eV off for Schottky and Frenkel pairs, nearly all in halides, and a like calculation of neutral oxygen vacancies was 0.8 eV off."}, "notes": ["Charges from +1 to −1 were calculated, in a supercell of 48 atoms whose images lie 9.8 Å apart. There, at one mean-value k-point, away from Γ, VASP relaxed seven defect structures with PBEsol, and then, with r²SCAN, the best at each charge that the defect held. A relaxation stops, often at its first step in the second functional, once it is predicted to gain under 4 meV more in the first or 8 meV in the second, and that gain is counted. One that runs out of steps may have up to 50 meV left. The size correction (after Kumagai and Oba) uses a static permittivity of 8.2 to 8.3 by axis.", "The remaining notes are on the crystal's structure and ground state.", "The gap in r²SCAN is typically 20 to 30% too narrow, by our tests."], "caution": "Some of these results are doubtful; see the notes after them.", "values": {"host_band_gap_eV": 4.0, "stable_charges": [1, 0, -1], "transition_levels": [{"charges": "+1/0", "above_valence_band_eV": null, "below_conduction_band_eV": null}, {"charges": "0/-1", "above_valence_band_eV": 0.41, "below_conduction_band_eV": 3.59}], "formation_energy_with_fermi_level_at_valence_band_top_eV": {"+1": 1.27, "0": 1.35, "-1": 1.76}, "formation_energy_with_fermi_level_in_mid_gap_eV": -0.24, "growth_for_these_energies": {"favours_the_defect": "most", "chemical_potentials_from_elements_at_0_K_eV": {"Li": -2.27, "Be": -2.44}, "in_equilibrium_with": ["the phases into which the crystal would decompose, in its place", "elemental S", "solid ZnS from the Materials Project", "solid Li₂S from the Materials Project"]}, "unpaired_electrons": {"+1": 0, "0": 1, "-1": 0}}, "structure": {"cell": {"a": 5.262, "c": 10.485}, "sites": [["Zn", "2a", 0, 0, 0], ["Zn", "4d", 0, 0.5, 0.25], ["Be", "2b", 0, 0, 0.5], ["S", "8i", 0.2329, 0.2329, 0.382]], "relaxed_in": "r²SCAN", "starting_structure": "a calculated one from the Alexandria database"}, "ground_state": {"method": "r²SCAN", "program": "our DFT code", "energy_above_hull_meV_per_atom": 12, "magnetic_order": "none"}, "notes_on_the_results": {"notes": ["Aligned by the mean electrostatic potential, HSE06's valence-band top lies 0.46 eV below r²SCAN's, and its conduction-band bottom 0.16 eV above r²SCAN's, whose gap is 3.38 eV with the supercell's settings. Unless it is said below, a deep level stays put while those edges move, so its depth changes by that edge's shift.", "The level (+1/0) isn't settled, since if the localised hole comes out too deep, it comes out too near the valence band. The crossing (+1/−1) doesn't depend on that, and lies 0.24 eV above the valence-band top. At the level (0/−1) the hole is localised on a single S (one with 1 Li and 3 Zn neighbours), though it is at the point of spreading. Its energy is taken from the orbital that it empties, in the distorted cell with that orbital filled, since r²SCAN would spread it out, and moves with the valence-band top from r²SCAN to HSE06. In our tests holes that spread this far over their neighbours came out 0.2 to 0.3 eV too deep in a cell of the usual size.", "At a charge of −1, it has 4 S at 2.31 Å, where Be had 4 S at 2.13 Å. At a charge of +1, it has 4 S at 2.20 to 2.33 Å, where Be had 4 S at 2.13 Å, and lies 0.5 Å off the site, and 2 S atoms have moved 0.8 Å off their sites. At a charge of 0 the defect has the localised hole. 39% of its orbital is on one S, with 12% on another S nearby. The first S's 3 bonds to Zn, of 2.27 Å, lengthen by 0.04 Å, and its bond to Li, of 2.32 Å, lengthens by 0.38 Å. The S moves 0.28 Å relative to those neighbours.", "These energies put the crystal 12 meV per atom above its competing phases of other formulas, which is within the functional's error, so it is taken as level with them, which narrows the chemical potentials' range or fixes them.", "The following capture's numbers are only for information, and aren't settled, since the carrier is loosely trapped, and in GaN such a one's emission came out 0.8 eV too low. At a charge of 0 the defect can capture an electron from the conduction-band bottom, which frees 3.59 eV. The atoms then move, by 2.4 amu^½ Å in mass-weighted distance, and give 0.51 eV to phonons, so the emission peaks at 3.08 eV. Of that relaxation, 0.13 eV is the correction for the cell's size, mostly for the ions' polarisation beyond it. The motion and its forces are only those within the cell. By the forces that set off that motion, the phonons' mean energy is 33 meV, and so the Huang–Rhys factor is 16. That makes the band 0.30 eV wide at half its height in the cold, and 0.41 eV at 300 K. The two states' parabolas cross 4.6 eV up, which is the classical barrier to capture without light. Any error in HSE06's gap passes into these energies.", "These numbers aren't settled, and are only for information. Counted from the valence-band top, the runs put the level (+1/0) at 0.08 eV.", "With the Fermi level less than 2.24 eV below the conduction-band bottom its energy is below zero, so it would form until it had pushed the Fermi level back.", "The charge 0 is stable by only 0.17 eV, which is within this method's error, so it may not be stable at all. This Li has no valence electron left to give once the defect's charge is −1, so at +1 the further holes are on the host's atoms, some of which may have formed a new bond. Only the nearest neighbours are listed, so longer bonds may be left out. HSE06 often makes so wide a gap too narrow, by a few tenths of an eV or, in the widest, by over 2 eV, so levels may lie further from one edge or both than is given, and one just inside the true gap may be missed. The edges' error also passes into the formation energies of charged states, and of those with a shallow or localised carrier."]}, "run_times": {"this_property": ["Our DFT code, r²SCAN single point (8 atoms, 75 k-points): 5 s on 4 vCPUs (AMD EPYC).", "Our DFT code, HSE06 single point with band energies (8 atoms, 32 k-points, bands at 1 k-point): 16 s on 16 vCPUs (AMD EPYC).", "Our DFT code, r²SCAN single point with band energies (8 atoms, 147 k-points, bands at 4 k-points): 6 s on 4 vCPUs (AMD EPYC).", "Our DFT code, r²SCAN DFPT Γ-point phonons, permittivity and Born charges with their ground state (8 atoms, 75 k-points, further k-points of its own for the field's response): 39 s on 4 vCPUs (AMD EPYC).", "pydefect, finite-size charge corrections, 10 runs: 1 to 2 s each on 4 vCPUs (AMD EPYC), summing to 16 s.", "Its runs, timed or not, include those on the perfect crystal, and any on an element, but not those behind its hull of competing phases."]}}